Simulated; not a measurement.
{"formula": "Hf2Rh5Sb", "space_group": "Pbam", "property": "optical response and colour of a metal", "method": {"name": "r²SCAN", "program": "dft", "known_error": "In our tests on 21 metals, its reflectance near 633 nm missed the measured one by 4 percentage points in the median, but by 19 to 28 in copper, TiN and AuAl₂, and in an earlier test by 38 in VN."}, "notes": ["The spectrum is that of independent particles, without local fields or spin–orbit coupling. The free electrons' damping isn't calculated, but taken as 0.1 eV. The transitions between bands are smeared by 0.1 eV, and their lifetimes, which would smooth peaks and dips, are left out.", "A reflectance is a flat surface's at normal incidence, and the colour is that of its mirror reflection in daylight. They and ε are means over polarisations. The film is free-standing and has that mean ε, and the sunlight is AM1.5G. The sphere is far smaller than the wavelength, and a value for a range is a mean over photon energy."], "caution": "Some of these results are doubtful; see the notes after them.", "values": {"unscreened_plasma_energy_of_free_electrons_eV": null, "polarisation_of_plasmon_and_onset": "none, as they are those of the mean ε", "lowest_plasmon_eV": null, "interband_onset_eV": null, "reflectance_percent": {"450 nm": 52, "550 nm": 53, "633 nm": 55, "650 nm": 55}, "permittivity_at_633_nm": {"ε1": 12, "ε2": 28}, "interband_ε2": {"0.5 eV": 37, "0.75 eV": 36, "1 eV": 31, "1.25 eV": 30, "1.5 eV": 30, "2 eV": 28, "3 eV": 20, "5 eV": 12}, "colour_CIELAB": {"L*": 78, "a*": 0, "b*": 1, "C*": 1}, "sunlight_absorbed_by_an_opaque_piece_percent": 45, "daylight_through_a_10_nm_film_percent": 17, "width_of_hyperbolic_range_eV": 0.0, "absorption_of_a_small_sphere_in_water_um2_per_um3": {"400 to 700 nm": 9.4, "700 to 1350 nm": 3.1}, "mean_interband_ε2_from_800_to_2500_nm": 33}, "structure": {"cell": {"a": 5.611, "b": 10.966, "c": 4.116}, "sites": [["Hf", "4g", 0.1741, 0.1442, 0], ["Rh", "2b", 0, 0, 0.5], ["Rh", "4g", 0.1974, 0.3887, 0], ["Rh", "4h", 0.0663, 0.7458, 0.5], ["Sb", "2d", 0, 0.5, 0.5]], "relaxed_in": "r²SCAN", "starting_structure": "a calculated one from the Alexandria database"}, "ground_state": {"method": "r²SCAN", "program": "dft", "energy_above_hull_meV_per_atom": 0, "magnetic_order": "none"}, "notes_on_the_results": {"notes": ["In this method it is a semimetal, whose few free carriers depend on how the Fermi level is smeared. Their plasma energy comes out about 0.9 eV (0.8 along a, 0.9 along b and 1.0 along c), which is too rough to count as a value, and the plasmon gets none either.", "Up to 8 eV, the mean ε₂ of the transitions between bands has a local peak of 39 at 0.6 eV. It is already over 1 at 0.3 eV, the lowest energy that is looked at, so no onset is given.", "At 633 nm, depending on the polarisation, it reflects 57% along a, 58% along b and 51% along c, a contrast of 7 points.", "The absorption of a small sphere of it in water has no strong, clear peak between 0.5 and 5 eV, but rises to 43 μm² per μm³ by 5 eV. The sphere's plasmon needs ε₁ near −3.5 and a small ε₂.", "From 3.76 eV to 4.39 eV, ε₁ is negative for one polarisation and positive for another. But to count as hyperbolic it has to be larger in size than ε₂ in both, and no such range is 0.05 eV wide. Within that stretch it comes nearest at 3.91 eV, where ε is 3.0 + 16i along a, 2.8 + 17i along b and −4.0 + 21i along c.", "The remaining notes are on the crystal's structure and ground state.", "The ground state's bands, in r²SCAN, touch or overlap only slightly, and that functional can close a real gap."]}, "run_times": {"this_property": ["r²SCAN single point with independent-particle optics (16 atoms, 240 k-points, 120-point k-mesh for the optics, 301 bands, k·p interpolation between the k-points): 5.8 min on 4 vCPUs (Intel Xeon)."]}}